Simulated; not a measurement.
{"formula": "Mg17In12", "space_group": "I-43m", "property": "orbital make-up of the electronic states", "method": {"name": "r²SCAN, with Löwdin's projections of the states", "program": "our DFT code", "known_error": "In our tests on 61 crystals, our DFT code and VASP agreed within 0.05 eV on a centre and 1 point on a share nine times in ten, but another choice of orbitals often changes a share by 10 to 60% of itself, and typically moves a centre by 0.1 eV, or by 0.3 for an early metal's d and 0.7 for a metal's p."}, "notes": ["Our DFT code projects the states on free atoms' orbitals, made orthogonal by Löwdin's method, and our own script averages over energy, so counts and shares are approximate.", "A shell's centre is the mean energy of the middle 80% of its filled states, over all its element's atoms, and its marks are the means around their 10% and 90% points. Its count includes its share of the bonds, so a formally empty shell has one too.", "Energies are from the Fermi level, and states are counted down to −17 eV. A shell may have gaps between its marks, so its centre is a mean and needn't be a level. Weight in a distant band can pull a mark far out, and the centre too.", "Densities of states are of both spins, and are converged to about 5%, except beside narrow peaks and in dips. Those at the Fermi level are averaged over about 0.1 eV, so beside a steep edge they take in its tail.", "These states are calculated without spin–orbit coupling, which would split In 5p."], "caution": "Some of these results are doubtful; see the notes after them.", "values": {"filled_shells": {"In 5s": {"electrons_per_atom": 1.4, "centre_eV": -5.76, "lower_mark_eV": -8.5, "upper_mark_eV": -1.5}, "In 5p": {"electrons_per_atom": 3.0, "centre_eV": -3.05, "lower_mark_eV": -6.5, "upper_mark_eV": -0.8}}, "states_at_the_fermi_level_per_eV_per_atom": 0.37, "mean_states_per_eV_per_atom_in_ranges_from_the_fermi_level": {"−1.5 to 0 eV": 0.36, "−0.3 to 0 eV": 0.38, "0 to 0.3 eV": 0.28, "0 to 1.5 eV": 0.4}, "shares_at_the_fermi_level_percent": {"In 5p": 41, "In 5s": 12, "the rest": 46}, "states_at_the_fermi_level_per_eV_per_atom_of_its_element": {"In 5s": 0.11, "In 5p": 0.37}}, "structure": {"cell": {"a": 11.034}, "sites": [["Mg", "2a", 0, 0, 0], ["Mg", "8c", 0.1682, 0.1682, 0.1682], ["Mg", "24g", 0.1428, 0.1428, 0.4544], ["In", "24g", 0.094, 0.094, 0.711]], "relaxed_in": "r²SCAN", "starting_structure": "a calculated one from the Alexandria database"}, "ground_state": {"method": "r²SCAN", "program": "our DFT code", "energy_above_hull_meV_per_atom": 47, "magnetic_order": "none"}, "notes_on_the_results": {"notes": ["Within 1.5 eV of the Fermi level the density of states, per eV and atom and averaged over about 0.1 eV, is highest (0.47) at +0.90 eV. Within 1.5 eV of the Fermi level it is lowest (0.24) at +0.15 eV.", "The rest of the states lies in shells that aren't named, such as most elements' outer s, or in no orbital, as between the atoms. At the Fermi level it is so large that the named shells are a poor description. Most metals' empty p shells aren't projected on, so their neighbours' counts and shares take in part of that weight."]}, "run_times": {"this_property": ["Our DFT code, r²SCAN single point with density of states (29 atoms, 5×5×5 k-mesh, 9×9×9 k-mesh for the density of states): 2.7 min on 16 vCPUs (Intel Xeon)."]}}